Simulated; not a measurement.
{"formula": "BaZn3ScGaO7", "space_group": "P6_3mc", "property": "surface energy and band edges", "of": {"face": "(1 0 -1 1)", "terminations": ["half a plane of O, with Sc at 0.20 Å beneath it as cut", "half a plane of O, with 2 O at 0.40 Å beneath it as cut"]}, "method": {"name": "r²SCAN on a slab", "program": "dft"}, "notes": ["The cut leaves half of one plane on each side, and a face that ends in a whole plane can have very different values.", "The slab's two sides differ, so its energy and stress are their means, and any pair of numbers is in the order of the terminations.", "The slab is bare and stoichiometric. A learned potential (PET-OMat) chose its cut.", "The remaining notes are on the crystal's structure and ground state.", "The gap in r²SCAN is typically 20 to 30% too narrow, by our tests."], "caution": "Some of these results are doubtful; see the notes after them.", "values": {"mean_surface_energy_J_per_m2": null, "ionisation_energy_eV": null, "electron_affinity_eV": null}, "structure": {"cell": {"a": 6.202, "c": 10.073}, "sites": [["Ba", "2b", "1/3", "2/3", 0], ["Zn", "6c", 0.1728, 0.8272, 0.3207], ["Sc", "2b", "1/3", "2/3", 0.6404], ["Ga", "2a", 0, 0, 0.0717], ["O", "2a", 0, 0, 0.2556], ["O", "6c", 0.1643, 0.8357, 0.5156], ["O", "6c", 0.4916, 0.5084, 0.757]], "relaxed_in": "r²SCAN", "starting_structure": "a calculated one from the Materials Project", "slab": {"atoms": 130, "thickness_A": 23.7, "surface_cell": {"a": 6.2, "b": 11.83, "gamma": 74.8}}}, "ground_state": {"method": "r²SCAN", "program": "dft", "energy_above_hull_meV_per_atom": 0, "magnetic_order": "none"}, "notes_on_the_results": {"notes": ["As cut, the slab has an electric field inside, from a polar cut or from charge that passes between its sides, and it wasn't relaxed. Another termination of this face needn't have one. Such a field tilts a slab's levels, and makes its energy depend on its thickness. So its figures are unreliable, and none is given as a value.", "The cut breaks 9.9 Ba–O (2.98 to 3.20 Å), 7.1 Zn–O (1.92 to 1.97 Å) and 5.7 Sc–O (2.07 to 2.21 Å) bonds per nm², for the two new faces together."], "on_the_method": {"known_error": "None applies, since it gives no value."}}, "run_times": {"this_property": ["The learned potential PET-OMat, first guess at the structure, which DFT may not use (26 atoms): 8 s on 4 vCPUs (Intel Xeon).", "The learned potential PET-OMat, screening and relaxations of candidate slabs, 5 runs: from 1.8 min (at most 128 atoms, 1 face) to 8.2 min (at most 128 atoms, 9 faces) on 16 vCPUs (AMD EPYC), summing to 26 min.", "r²SCAN relaxation in a fixed cell, 2 runs (cell with vacuum): 30 s (52 atoms, 6 k-points, 8 steps) and 61 s (104 atoms, 4 k-points, 6 steps) on 16 vCPUs (AMD EPYC).", "r²SCAN single point (104 atoms, 4 k-points, cell with vacuum): 4 s on one H100 GPU.", "r²SCAN single point, 3 runs: from 16 s (26 atoms, 32 k-points) to 89 s (52 atoms, 8 k-points, cell with vacuum) on 4 vCPUs, summing to 2.2 min.", "r²SCAN single point, 2 runs (26 atoms): 16 s (567 k-points) and 1.7 min (630 k-points) on 16 vCPUs (AMD EPYC).", "r²SCAN relaxation in a fixed cell, 2 runs (cell with vacuum): 63 s (78 atoms, 6 k-points, 8 steps) and 2.1 min (156 atoms, 4 k-points, 9 steps) on 16 vCPUs (AMD EPYC).", "r²SCAN single point, 13 runs (cell with vacuum): from 20 s (78 atoms, 16 k-points) to 11 min (130 atoms, 45 k-points) on 16 vCPUs, summing to 41 min.", "r²SCAN single point, 3 runs: from 15 s to 36 s (both of those: 26 atoms, 48 k-points) on 4 vCPUs (AMD EPYC), summing to 85 s.", "r²SCAN single point with band energies, 2 runs (cell with vacuum): 68 s (78 atoms, 8 k-points, bands at 14 k-points) and 8.3 min (156 atoms, 4 k-points, bands at 12 k-points) on 16 vCPUs.", "r²SCAN single point with band energies, 2 runs (26 atoms, bands at 1 k-point): 13 s (48 k-points) and 15 s (32 k-points) on 4 vCPUs (AMD EPYC).", "HSE06 single point (26 atoms, 48 k-points): 51 s on 16 vCPUs (Intel Xeon).", "HSE06 single point, 2 runs (4 k-points, cell with vacuum): 42 s (52 atoms) and 4.2 min (104 atoms) on 16 vCPUs (AMD EPYC).", "Together these used 24 vCPU-hours and 4 s of an H100.", "These runs were for 7 cuts of its faces together."]}}